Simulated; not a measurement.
{"formula": "BiAsN", "space_group": "Cm", "property": "Pockels effect", "method": {"name": "r²SCAN perturbation theory for χ⁽²⁾, the Raman tensors and the Born charges, and r²SCAN+rVV10 finite displacements for the vibrations at Γ, in a clamped cell at 0 K and at low optical frequency", "program": "The DFT code, with our own scripts for combining those by Veithen, Gonze and Ghosez's formula", "known_error": "In our tests on three crystals whose gaps in r²SCAN are under 1.5 eV, CdSe's r was 0.9 times the measured one, GaAs's 1.4 times, and CuCl's had the wrong sign."}, "notes": ["r is in Voigt's notation, with x along a, y along b and z normal to both. Symmetry gives the entries that aren't listed, and all change sign in the inverted crystal.", "Each largest value is over all polarisations of the light and directions of the field. The field's sense, which isn't given, is the one that makes r positive, and its parts' signs follow that.", "A field E changes the refractive index n by −n³rE/2.", "The electrons' and the ions' parts are given for the six largest entries only.", "If spin–orbit coupling, which this response leaves out, makes the real gap narrower than r²SCAN's is without it, the electrons' response is probably larger, and if it closes or inverts the gap these values don't hold.", "The tests that give the known error had no compound of Bi.", "The remaining notes are on the crystal's structure and ground state.", "The ground state's two gaps alone don't show whether spin–orbit coupling has inverted the bands.", "Without spin–orbit coupling, the gap in r²SCAN+rVV10 of a compound of Pb, Bi or Po can be far wider than the real one, as it is in PbTe and Bi₂Te₃."], "caution": "The crystal's structure or ground state is in some doubt; see the notes after the results.", "values": {"largest_r_pm_per_V": 6.22, "largest_n3r_pm_per_V": 289, "largest_n3r_over_the_permittivity_along_the_field_pm_per_V": 23.6, "of_the_largest_r": {"light_polarised": "along b", "field": "along a", "electrons_part_pm_per_V": 6.25, "ions_part_pm_per_V": -0.04, "clamped_permittivity_along_the_field": 13.5, "vibrations_that_give_most": [{"frequency_cm-1": 22, "part_pm_per_V": 0.54, "kinetic_energy": "74% on Bi and 25% on As"}, {"frequency_cm-1": 175, "part_pm_per_V": -0.42, "kinetic_energy": "74% on As and 26% on Bi"}, {"frequency_cm-1": 176, "part_pm_per_V": -0.23, "kinetic_energy": "74% on As and 26% on Bi"}]}, "of_the_largest_n3r_over_the_permittivity": {"light_polarised": "along b", "field": "at θ = 41° from z and φ = 0° from x", "refractive_index": 3.596, "r_pm_per_V": 4.18, "electrons_part_pm_per_V": 4.03, "ions_part_pm_per_V": 0.15, "clamped_permittivity_along_the_field": 8.21, "vibrations_that_give_most": [{"frequency_cm-1": 22, "part_pm_per_V": 0.46, "kinetic_energy": "74% on Bi and 25% on As"}, {"frequency_cm-1": 175, "part_pm_per_V": -0.28, "kinetic_energy": "74% on As and 26% on Bi"}]}, "r_pm_per_V": {"r21": 6.21, "r62": 6.12, "r11": -6.03, "r31": -3.38, "r53": -1.1, "r33": -0.58, "r51": 0.36, "r42": 0.1, "r23": 0.1, "r13": -0.08}, "electrons_parts_pm_per_V": {"r21": 6.26, "r62": 6.22, "r11": -6.22, "r31": -4.14, "r53": -1.35, "r33": 0.74}, "ions_parts_pm_per_V": {"r21": -0.04, "r62": -0.1, "r11": 0.18, "r31": 0.75, "r53": 0.25, "r33": -1.32}, "refractive_indices_for_light_polarised": {"at θ = 1° from z and φ = 0° from x": 2.061, "along b": 3.596, "along a": 3.604}}, "structure": {"cell": {"a": 6.876, "b": 3.976, "c": 13.144, "beta": 103.86}, "sites": [["Bi", "2a", 0, 0, 0], ["Bi", "2a", 0.1296, 0, 0.5558], ["As", "2a", 0.2786, 0, 0.8801], ["As", "2a", 0.5181, 0, 0.676], ["N", "2a", 0.4049, 0, 0.3014], ["N", "2a", 0.5116, 0, 0.2515]], "relaxed_in": "r²SCAN+rVV10", "starting_structure": "a calculated one from the Alexandria database"}, "ground_state": {"method": "r²SCAN+rVV10", "program": "dft", "energy_above_hull_meV_per_atom": 101, "magnetic_order": "none"}, "notes_on_the_results": {"notes": ["The electrons' response keeps r²SCAN's own gap, which is about 0.7 eV on its k-mesh, though a mesh can miss the band edges. The cell is clamped, as above its acoustic resonances, so the part that a piezoelectric strain adds is left out.", "The product n³r is largest for about the same light and field as r.", "The remaining notes are on the crystal's structure and ground state.", "The crystal's relaxation moved far from the starting structure."]}, "run_times": {"this_property": ["r²SCAN DFPT Raman tensors and χ⁽²⁾ with their ground state (6 atoms, 72 k-points, 3,087-point k-mesh for the density and further k-points of its own for the field's response): 61 min on 16 vCPUs (Intel Xeon).", "r²SCAN+rVV10 finite-difference Γ-point phonons with their ground state (6 atoms, 128 k-points): 95 s on 16 vCPUs (Intel Xeon).", "r²SCAN DFPT permittivity and Born charges with their ground state (6 atoms, 128 k-points, 1,024-point k-mesh for the density and further k-points of its own for the field's response): 4.7 min on 16 vCPUs (Intel Xeon).", "Together these used 18 vCPU-hours."]}}